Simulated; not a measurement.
{"formula": "MgCd4O5", "space_group": "I4/m", "property": "relaxed structure and formation energy", "method": {"name": "r²SCAN", "program": "dft", "known_error": "On oxides and halides in our tests, it missed measured formation enthalpies by 0.07 eV per atom and volumes by 1% on average. Its competing phases and elements may have used any of our builds. Put on one zero, their energies agreed within 0.13 meV per atom in nine of ten, but about one magnetic run in fifty ended in another state."}, "notes": ["A learned potential took the relaxation's first steps, and DFT finished it. No distortion of lower symmetry was looked for, except any that an order of spins or orbitals brings, so the crystal may be unstable against one.", "The hull is built from a list of measured and predicted phases of these elements, in the same method. Most of those were relaxed by a learned potential and then loosely by DFT, which in a few left the potential's cell as it was.", "A label such as O1 counts that element's sites, in the structure's order.", "The formation energy is relative to hcp Mg, hcp Cd and O₂ molecules.", "Our list of phases has no other structure of this formula, so none was compared.", "The gap of an oxide of Zn, Cd, In or tetravalent Sn in r²SCAN is often half the real one."], "caution": "Some of these results are doubtful; see the notes after them.", "values": {"formation_energy_eV_per_atom": -1.555, "energy_above_hull_meV_per_atom": 45, "cohesive_energy_eV_per_atom": 3.57, "band_gap_eV": 0.54, "gap_is_direct": false, "least_direct_gap_eV": 1.71, "density_g_per_cm3": 7.44, "volume_Å3_per_atom": 12.37, "magnetic_order": "none", "dimensions_of_bonding": 3, "is_polar": false, "nearest_neighbours_Å": {"Mg–O": 2.15, "Cd–O": 2.3}, "neighbours": {"Mg": "6 O (4 at 2.15 and 2 at 2.31 Å) [MgO₆ octahedron]", "Cd": "6 O at 2.30 to 2.46 Å [CdO₆ octahedron, angles 81 to 94°]", "O1": "4 Cd at 2.30 Å and 2 Mg at 2.31 Å", "O2": "1 Mg at 2.15 Å and 5 Cd at 2.30 to 2.46 Å"}, "shortest_distances_of_other_pairs_Å": {"Cd–Cd": 3.25, "Mg–Cd": 3.26}, "lowest_mixture_of_other_formulas": [{"formula": "CdO", "space_group": "Fm-3m", "share_of_atoms": 0.8, "formation_energy_eV_per_atom": -1.257, "structure_is_from": "the Materials Project"}, {"formula": "MgO", "space_group": "Fm-3m", "share_of_atoms": 0.2, "formation_energy_eV_per_atom": -2.973, "structure_is_from": "the Materials Project"}], "energy_above_that_mixture_meV_per_atom": 45}, "structure": {"cell": {"a": 7.316, "c": 4.623}, "sites": [["Mg", "2a", 0, 0, 0], ["Cd", "8h", 0.2016, 0.4023, 0], ["O", "2b", 0, 0, 0.5], ["O", "8h", 0.0878, 0.7193, 0]], "relaxed_in": "r²SCAN", "before_relaxation": {"source": "a calculated one from the Alexandria database", "space_group": "I4/m", "cell": {"a": 7.433, "c": 4.69}, "sites": [["Mg", "2a", 0, 0, 0], ["Cd", "8h", 0.2017, 0.4022, 0], ["O", "2b", 0, 0, 0.5], ["O", "8h", 0.0866, 0.7203, 0]]}}, "notes_on_the_results": {"notes": ["With a gap as narrow as this crystal's, r²SCAN can put the wrong valley lowest, as it does in Ge.", "Through its 6 O, Mg shares edges with 12 Cd, and corners with 2 Mg (Mg–O–Mg 180°) and 4 Cd. Through its 6 O, Cd shares edges with 3 Mg and 9 Cd, and corners with 1 Mg and 5 Cd (Cd–O–Cd 171 to 180°).", "The relaxed crystal is itself among the listed phases, one from Alexandria.", "No moments survive from a start with parallel spins.", "The band gap is indirect, from a point near k = (0.52, 0.44, 0.44) to Γ. The least direct gap lies at a point near k = (0.02, 0.07, 0). Here k is in the reciprocal axes of the conventional cell."]}, "run_times": {"relaxation_and_ground_state": ["The learned potential PET-MAD, first guess at the structure, which DFT may not use (10 atoms): 19 s on 4 vCPUs (AMD EPYC).", "r²SCAN single point, 3 runs (10 atoms): from 10 s (96 k-points, spin-polarised) to 12 s (360 k-points) on 4 vCPUs (AMD EPYC), summing to 33 s.", "r²SCAN relaxation (10 atoms, 160 k-points, 5 steps): 15 s on 4 vCPUs (AMD EPYC).", "r²SCAN single point with band energies (10 atoms, 180 k-points, bands at 192 k-points): 7 s on 16 vCPUs (AMD EPYC).", "r²SCAN single point with band energies, 2 runs (10 atoms, 180 k-points): 7 s (bands at 33 k-points) and 8 s (bands at 10 k-points) on 4 vCPUs (AMD EPYC).", "Together these used 7.3 vCPU-minutes."]}}